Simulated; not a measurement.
{"formula": "NH4InCl3", "space_group": "P1", "property": "relaxed structure and formation energy", "method": {"name": "r²SCAN+rVV10", "program": "dft", "known_error": "On molecular and organic crystals with hydrogen in our tests, none with a Hubbard U, it put 14 formation energies 0.1 eV per atom below their measured enthalpies, and made volumes 5% too small, on average. Its competing phases and elements may have used any of our builds. Put on one zero, their energies agreed within 0.13 meV per atom in nine of ten, but about one magnetic run in fifty ended in another state."}, "notes": ["DFT took every step of the relaxation. No distortion of lower symmetry was looked for, except any that an order of spins or orbitals brings, so the crystal may be unstable against one.", "The hull is built from a list of measured and predicted phases of these elements, in the same method. Most of those were relaxed by a learned potential and then loosely by DFT, which in a few left the potential's cell as it was.", "The formation energy leaves out zero-point energy, which matters with so much hydrogen, and in our tests those of compounds rich in N–H bonds lay 0.06 to 0.19 eV per atom below their measured enthalpies.", "A label such as N1 counts that element's sites, in the structure's order.", "Our list of phases has no other structure of this formula, so none was compared.", "The gap in r²SCAN+rVV10 is typically 20 to 30% too narrow, by our tests."], "caution": "Some of these results are doubtful; see the notes after them.", "structure": {"cell": {"a": 7.134, "b": 7.678, "c": 11.5, "alpha": 95.94, "beta": 85.92, "gamma": 92.36}, "sites": [["N", "1a", 0, 0, 0], ["N", "1a", 0.0365, 0.5562, 0.3283], ["N", "1a", 0.4784, 0.2496, 0.4892], ["N", "1a", 0.4495, 0.6008, 0.8248], ["H", "1a", 0.0625, 0.8837, 1.0076], ["H", "1a", 0.0842, 0.4345, 0.2984], ["H", "1a", 0.0683, 0.0649, 0.9347], ["H", "1a", 0.0092, 0.0758, 0.0785], ["H", "1a", 0.1488, 0.6415, 0.3452], ["H", "1a", 0.4101, 0.3656, 0.5068], ["H", "1a", 0.4047, 0.6542, 0.7538], ["H", "1a", 0.3806, 0.6533, 0.9013], ["H", "1a", 0.3843, 1.1487, 0.4674], ["H", "1a", 0.4176, 0.4688, 0.8126], ["H", "1a", 0.5775, 0.2566, 0.4205], ["H", "1a", 0.5437, 0.2269, 0.5631], ["H", "1a", 0.5925, 0.6217, 0.8302], ["H", "1a", 0.8608, -0.0242, -0.017], ["H", "1a", 0.9608, 0.6036, 0.2662], ["H", "1a", 0.9507, 0.5483, 0.4036], ["In", "1a", 0.4809, 0.9273, 0.1789], ["In", "1a", 0.5586, 0.367, 0.0549], ["In", "1a", 0.9595, 0.9172, 0.6501], ["In", "1a", 0.9574, 0.4096, 0.6709], ["Cl", "1a", 0.0047, 0.1999, 0.4895], ["Cl", "1a", 0.1766, 0.2419, 0.7834], ["Cl", "1a", 0.2562, 0.1892, 0.1944], ["Cl", "1a", 0.2323, 0.5927, 0.5919], ["Cl", "1a", 0.2485, 0.6955, 0.0942], ["Cl", "1a", 0.3765, 0.8621, 0.3789], ["Cl", "1a", 0.5524, -0.0194, -0.0341], ["Cl", "1a", 0.7223, 0.1832, 0.2308], ["Cl", "1a", 0.6798, 0.2226, 0.7342], ["Cl", "1a", 0.7429, 0.7181, 0.1658], ["Cl", "1a", 0.7416, 0.5844, 0.5596], ["Cl", "1a", 0.9077, 0.6275, 0.8467]], "relaxed_in": "r²SCAN+rVV10", "before_relaxation": {"source": "a calculated one from the Alexandria database", "space_group": "P1", "cell": {"a": 7.476, "b": 7.749, "c": 12.463, "alpha": 90.66, "beta": 90.42, "gamma": 91.74}, "sites": [["N", "1a", 0, 0, 0], ["N", "1a", 0.0074, 0.5524, 0.3382], ["N", "1a", 0.4738, 0.0588, 0.523], ["N", "1a", 0.4917, 0.5242, 0.8538], ["H", "1a", 0.0157, 0.8706, 0.984], ["H", "1a", 0.019, 0.4211, 0.3298], ["H", "1a", 0.054, 0.0737, 0.9382], ["H", "1a", 0.0681, 0.0296, 0.0717], ["H", "1a", 0.1355, 0.6108, 0.3398], ["H", "1a", 0.3512, 0.1204, 0.5217], ["H", "1a", 0.4285, 0.5679, 0.7847], ["H", "1a", 0.4383, 0.5844, 0.9211], ["H", "1a", 0.4505, 0.928, 0.5303], ["H", "1a", 0.4647, 0.3932, 0.8566], ["H", "1a", 0.541, 0.0787, 0.4504], ["H", "1a", 0.5526, 0.1075, 0.5866], ["H", "1a", 0.6296, 0.5482, 0.8498], ["H", "1a", 0.864, 0.0237, 0.0084], ["H", "1a", 0.9321, 0.6019, 0.2754], ["H", "1a", 0.9428, 0.5742, 0.4113], ["In", "1a", 0.4948, 0.8852, 0.1833], ["In", "1a", 0.4965, 0.3747, 0.184], ["In", "1a", 0.9839, 0.893, 0.6709], ["In", "1a", 0.9957, 0.4021, 0.6797], ["Cl", "1a", 0.0806, 0.2218, 0.5162], ["Cl", "1a", 0.1869, 0.2157, 0.8017], ["Cl", "1a", 0.2239, 0.0782, 0.2186], ["Cl", "1a", 0.2644, 0.6115, 0.6426], ["Cl", "1a", 0.2976, 0.6881, 0.0625], ["Cl", "1a", 0.4133, 0.7061, 0.3468], ["Cl", "1a", 0.5776, 0.0772, 0.0232], ["Cl", "1a", 0.6887, 0.0914, 0.3034], ["Cl", "1a", 0.7227, 0.2059, 0.7204], ["Cl", "1a", 0.7649, 0.699, 0.1444], ["Cl", "1a", 0.7972, 0.5845, 0.5588], ["Cl", "1a", 0.9176, 0.6007, 0.8392]]}}, "values": {"formation_energy_eV_per_atom": -0.892, "energy_above_hull_meV_per_atom": 17, "cohesive_energy_eV_per_atom": 3.19, "band_gap_eV": 2.92, "gap_is_direct": false, "least_direct_gap_eV": 3.05, "density_g_per_cm3": 2.54, "volume_Å3_per_atom": 17.35, "magnetic_order": "none", "dimensions_of_bonding": 1, "is_polar": true, "nearest_neighbours_Å": {"N–H": 1.02, "H–Cl": 2.22, "In–Cl": 2.46}, "neighbours": {"N1, N2, N3 and N4": "4 H at 1.02 to 1.03 Å", "H1, H2, H3, H4, H5, H6, H7, H8, H9, H10, H11, H12, H13, H15 and H16": "1 N at 1.02 to 1.03 Å, facing 1 Cl at 2.25 to 2.45 Å (N–H···Cl 136 to 173°)", "H14": "1 N at 1.03 Å, facing 1 Cl at 2.22 Å (N–H···Cl 168°)", "In1 and In4": "6 Cl at 2.46 to 2.61 Å [InCl₆ octahedron, angles 81 to 99°]", "In2": "5 Cl at 2.92 to 3.40 Å [1 more Cl at 3.79 Å]", "In3": "6 Cl at 2.99 to 3.32 Å", "Cl1": "2 In at 2.51 and 2.99 Å (86° apart)", "Cl2": "2 H at 2.38 and 2.41 Å (bonded to other atoms) and 2 In at 2.56 and 3.19 Å (In–Cl–In 81°)", "Cl3, Cl7, Cl9, Cl10, Cl11 and Cl12": "1 H at 2.22 to 2.37 Å (bonded to another atom) and 2 In (1 at 2.50 to 2.61 and 1 at 2.97 to 3.32 Å) (In–Cl–In 82 to 103°)", "Cl4 and Cl5": "2 H at 2.29 to 2.34 Å (bonded to other atoms) and 2 In (1 at 2.54 to 2.55 and 1 at 3.21 to 3.40 Å) (In–Cl–In 85 to 95°)", "Cl6": "2 H at 2.32 and 2.33 Å (bonded to other atoms) and 1 In at 2.46 Å", "Cl8": "1 H at 2.37 Å (bonded to another atom) and 2 In at 2.61 and 2.92 Å (In–Cl–In 87°)"}, "shortest_distances_of_other_pairs_Å": {"N–In": 3.5, "In–In": 3.76}, "lowest_mixture_of_other_formulas": [{"formula": "NH4Cl", "space_group": "P-43m", "share_of_atoms": 0.667, "formation_energy_eV_per_atom": -0.706, "structure_is_from": "the Materials Project"}, {"formula": "InCl3", "space_group": "C2/m", "share_of_atoms": 0.185, "formation_energy_eV_per_atom": -1.461, "structure_is_by_analogy": true}, {"formula": "In7Cl9", "space_group": "Pa-3", "share_of_atoms": 0.148, "formation_energy_eV_per_atom": -1.137, "structure_is_from": "the Materials Project"}], "energy_above_that_mixture_meV_per_atom": 17}, "notes_on_the_results": {"notes": ["The crystal's relaxation moved far from the starting structure.", "Through its 6 Cl, In1 shares a face with 1 In, and an edge with 1 In. Through its 5 Cl, In2 shares a face with 1 In, and an edge with 1 In. Through their 6 Cl, In3 and In4 each share faces with 2 In. That count leaves out N.", "The strongest bonds, judged by their lengths, form chains and separate NH₄ groups, and the shortest contact between those is H–Cl at 2.22 Å. Between atoms other than H it is N–Cl at 3.18 Å.", "The formation energy is relative to N₂ molecules, H₂ molecules, fcc In and Cl₂ molecules.", "No moments survive from a start with parallel spins.", "The band gap is indirect, from the zone-boundary point k = (0.5, −0.5, 0.5) to Γ. The least direct gap lies at Γ. Here k is in the reciprocal axes of the conventional cell."]}, "run_times": {"relaxation_and_ground_state": ["The learned potential PET-MAD, first guess at the structure, which DFT may not use (36 atoms): 28 s on 4 vCPUs (AMD EPYC).", "r²SCAN+rVV10 single point, 2 runs (36 atoms, 18 k-points, spin-polarised): 19 to 34 s each on 16 vCPUs (Intel Xeon).", "r²SCAN+rVV10 relaxation, 7 runs (36 atoms): from 7 s (12 k-points, 2 steps) to 97 s (18 k-points, 19 steps) on 16 vCPUs, summing to 4.5 min.", "r²SCAN+rVV10 single point with band energies, 2 runs (36 atoms, 18 k-points): 21 s (bands at 15 k-points) and 50 s (bands at 95 k-points) on 16 vCPUs (Intel Xeon).", "Together these used 1.8 vCPU-hours."]}}